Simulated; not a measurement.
{"formula": "C7H8ClNO", "space_group": "P2_1/c", "property": "band gap", "method": {"name": "HSE06, without phonons or spin–orbit coupling, but for the values that name the coupling", "program": "dft", "known_error": ""}, "notes": ["HSE06's band edges were sought on its k-mesh, at points where the ground state's bands lie at or near their edges, and where its own levels pointed to a narrower gap. So a place that symmetry doesn't fix is usually taken from those bands, and is only rough.", "Coordinates of k are in the reciprocal axes of the conventional cell."], "values": {"band_gap_eV": 3.46, "gap_type": "indirect, but nearly direct", "valence_top_at": "near k = (0.4, 0, −0.6)", "conduction_bottom_at": "near k = (0.5, 0.2, 0)", "least_direct_gap_eV": 3.47, "least_direct_gap_at": "zone-boundary point k = (0.5, 0, 0)", "band_gap_with_spin_orbit_eV": 3.45}, "structure": {"cell": {"a": 8.291, "b": 6.751, "c": 13.052, "beta": 103.61}, "sites": [["C", "4e", 0.003, 0.1396, 0.3851], ["C", "4e", 0.1874, 0.1295, 0.4206], ["C", "4e", 0.2158, 0.0896, 0.232], ["C", "4e", 0.2881, 0.1198, 0.3387], ["C", "4e", 0.3164, 0.0755, 0.1617], ["C", "4e", 0.4456, 0.6226, 0.201], ["C", "4e", 0.4601, 0.1355, 0.3724], ["H", "4e", 0.0379, 0.7238, 0.1876], ["H", "4e", 0.043, 0.4876, 0.1308], ["H", "4e", 0.0483, 0.7003, 0.0519], ["H", "4e", 0.0825, 0.0766, 0.2019], ["H", "4e", 0.2712, 0.0462, 0.0781], ["H", "4e", 0.3118, 0.6329, 0.1823], ["H", "4e", 0.438, 0.5906, 0.3545], ["H", "4e", 0.4804, 0.6596, 0.0455], ["O", "4e", 0.2591, 0.121, 0.5132], ["N", "4e", 0.4811, 0.0948, 0.1969], ["Cl", "4e", 0.2268, 0.6144, 0.4033]], "relaxed_in": "r²SCAN+rVV10", "starting_structure": "a measured one from the Crystallography Open Database"}, "ground_state": {"method": "r²SCAN+rVV10", "program": "dft", "energy_above_hull_meV_per_atom": 220, "band_gap_eV": 2.54, "magnetic_order": "none"}, "notes_on_the_results": {"notes": ["At their nearest, the two edges' k-points lie 0.27 Å⁻¹ apart.", "The gap with spin–orbit coupling is HSE06's, less the 0.01 eV that the coupling takes from the gap in r²SCAN on this structure.", "The remaining notes are on the crystal's structure and ground state.", "Its volume ends 8% smaller than in the measured structure from which it began. The calculation leaves out thermal and zero-point expansion."]}, "run_times": {"this_property": ["HSE06 single point with band energies (72 atoms, 18 k-points, bands at 8 k-points): 51 s on 32 vCPUs (Intel Xeon).", "r²SCAN single point, 2 runs (72 atoms): 9 s (18 k-points) and 15 s (60 k-points) on 16 vCPUs (Intel Xeon).", "r²SCAN single point with band energies, 3 runs (72 atoms, 18 k-points): from 13 s (bands at 10 k-points) to 19 s (bands at 46 k-points) on 16 vCPUs (Intel Xeon), summing to 48 s.", "r²SCAN+SOC single point with band energies (72 atoms, 18 k-points, with a search for the band edges over many further k-points): 25 s on 16 vCPUs (Intel Xeon).", "Together these used 53 vCPU-minutes.", "Of these, the runs added for a study of the band edges with spin–orbit coupling (methods run: r²SCAN, r²SCAN+SOC) used 26 vCPU-minutes.", "A calculation may also rest on runs that weren't added for it."]}}